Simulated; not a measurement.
{"formula": "K2HfSe3", "space_group": "Cmcm", "property": "effective masses", "method": {"name": "r²SCAN+rVV10 without spin–orbit coupling or phonons, as the bare bands' conductivity masses, averaged over each edge's carriers at 300 K", "program": "The DFT code and BoltzTraP2 26.3.1", "known_error": "In our tests against HSE06 with spin–orbit coupling, r²SCAN's mean masses were 8% off for the electrons of 12 semiconductors and 13% off for the holes of nine, which were mostly too light."}, "notes": ["A carrier's mass is the harmonic mean over directions.", "The distance to the next band is the least at one k-point, among the states within 0.1 eV of the edge.", "Coordinates of k are in the reciprocal axes of the conventional cell.", "The remaining notes are on the crystal's structure and ground state.", "The gap in r²SCAN+rVV10 is typically 20 to 30% too narrow, by our tests."], "caution": "The crystal's structure or ground state is in some doubt; see the notes after the results.", "structure": {"cell": {"a": 12.214, "b": 8.727, "c": 7.068}, "sites": [["K", "8g", 0.16, 0.1689, 0.25], ["Hf", "4c", 0, 0.5872, 0.25], ["Se", "4c", 0, 0.8669, 0.25], ["Se", "8e", 0.3529, 0, 0]], "relaxed_in": "r²SCAN+rVV10", "starting_structure": "a calculated one from the Alexandria database"}, "values": {"electron_mass_mₑ": 0.59, "electron_masses_by_direction_mₑ": {"along c": 0.23, "along a": 1.7, "along b": 5.6}, "electron_density_of_states_mass_mₑ": 1.1, "effective_density_of_conduction_states_at_300_K_per_cm3": 3e+19, "conduction_bottom_at": "zone-boundary point k = (1, 0, 0)", "distance_to_the_next_conduction_band_eV": 0.99, "hole_mass_mₑ": 0.7, "hole_masses_by_direction_mₑ": {"along c": 0.35, "along b": 0.72, "along a": 13}, "hole_density_of_states_mass_mₑ": 1.3, "effective_density_of_valence_states_at_300_K_per_cm3": 3.6e+19, "valence_top_at": "zone-boundary point k = (1, 0, 0)", "distance_to_the_next_valence_band_eV": 0.19}, "ground_state": {"method": "r²SCAN+rVV10", "program": "dft", "energy_above_hull_meV_per_atom": 27, "magnetic_order": "none"}, "notes_on_the_results": {"notes": ["The remaining notes are on the crystal's structure and ground state.", "The crystal lies 27 meV per atom above another structure of this formula, one from OQMD in space group C2/m."]}, "run_times": {"this_property": ["r²SCAN+rVV10 single point with band energies, 6 runs (12 atoms, 36 k-points): from 14 s (bands at 32 k-points) to 58 s (bands at 320 k-points) on 16 vCPUs (Intel Xeon), summing to 3.0 min.", "BoltzTraP2, band interpolation and Boltzmann transport (12 atoms, 4 bands, 458 irreducible k-points): 10 s on 4 vCPUs (AMD EPYC).", "Together these used 48 vCPU-minutes."]}}